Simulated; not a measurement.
{"formula": "Ag4AuZn4", "space_group": "I4/mmm", "property": "relaxed structure and formation energy", "method": {"name": "r²SCAN", "program": "dft", "known_error": "On alloys and other crystals with few anions or none in our tests, it missed measured formation enthalpies by 0.05 eV per atom and volumes by 1.5% on average. Its competing phases and elements may have used any of our builds. Put on one zero, their energies agreed within 0.13 meV per atom in nine of ten, but about one magnetic run in fifty ended in another state."}, "notes": ["A learned potential took the relaxation's first steps, and DFT finished it. No distortion of lower symmetry was looked for, except any that an order of spins or orbitals brings, so the crystal may be unstable against one.", "The values with spin–orbit coupling rest on a further run, with no atom moved. All the others leave it out.", "The hull is built from a list of measured and predicted phases of these elements, in the same method. Most of those were relaxed by a learned potential and then loosely by DFT, which in a few left the potential's cell as it was.", "In our tests the cohesive energies of 22 transition metals missed by 0.4 eV per atom on average, and a compound carries its elements' errors in proportion.", "The states at the Fermi level are averaged over about 0.1 eV.", "The formation energy is relative to fcc Ag, fcc Au and hcp Zn."], "structure": {"cell": {"a": 8.278, "c": 4.174}, "sites": [["Ag", "8h", 0.3294, 0.3294, 0], ["Au", "2a", 0, 0, 0], ["Zn", "8i", 0.3376, 0, 0]], "relaxed_in": "r²SCAN", "before_relaxation": {"source": "a calculated one from the Alexandria database", "space_group": "I4/mmm", "cell": {"a": 8.444, "c": 4.178}, "sites": [["Ag", "8h", 0.3294, 0.3294, 0], ["Au", "2a", 0, 0, 0], ["Zn", "8i", 0.337, 0, 0]]}}, "values": {"formation_energy_eV_per_atom": -0.046, "energy_above_hull_meV_per_atom": 49, "cohesive_energy_eV_per_atom": 2.36, "band_gap_eV": 0.0, "states_at_fermi_level_per_eV_per_atom": 0.26, "unenhanced_sommerfeld_coefficient_mJ_per_K2_per_mol_of_atoms": 0.6, "density_g_per_cm3": 10.33, "volume_Å3_per_atom": 15.89, "magnetic_order": "none", "formation_energy_with_spin_orbit_eV_per_atom": -0.047, "band_gap_with_spin_orbit_eV": 0.0, "states_at_fermi_level_with_spin_orbit_per_eV_per_atom": 0.26, "dimensions_of_bonding": 3, "is_polar": false, "nearest_neighbours_Å": {"Zn–Zn": 2.69, "Ag–Zn": 2.73, "Au–Zn": 2.79}, "neighbours": {"Ag": "6 Zn (2 at 2.73 and 4 at 2.87 Å), 4 Ag (2 at 2.79 and 2 at 2.83 Å) and 2 Au at 2.89 Å [cuboctahedron]", "Au": "4 Zn at 2.79 Å and 8 Ag at 2.89 Å [cuboctahedron]", "Zn": "5 Zn (1 at 2.69 and 4 at 2.82 Å), 6 Ag (2 at 2.73 and 4 at 2.87 Å) and 1 Au at 2.79 Å [cuboctahedron]"}, "lowest_mixture_of_other_formulas": [{"formula": "Ag2Zn", "space_group": "P-62m", "share_of_atoms": 0.556, "formation_energy_eV_per_atom": -0.038, "structure_is_from": "Alexandria"}, {"formula": "AgAuZn2", "space_group": "Fm-3m", "share_of_atoms": 0.296, "formation_energy_eV_per_atom": -0.158, "structure_is_from": "the Materials Project"}, {"formula": "AuZn3", "space_group": "Pm-3n", "share_of_atoms": 0.148, "formation_energy_eV_per_atom": -0.18, "structure_is_from": "the Materials Project"}], "energy_above_that_mixture_meV_per_atom": 49}, "notes_on_the_results": {"notes": ["Another structure of this formula, one from Alexandria in space group I4/mmm too but with its atoms arranged differently, lies 22 meV per atom below the crystal. That structure has a formation energy of −0.068 eV per atom and 15.8 Å³ per atom, and is listed with 9 atoms in its primitive cell. On its own mesh of k-points, that structure's gap is zero in r²SCAN.", "No lower state came from starting with parallel spins."]}, "run_times": {"relaxation_and_ground_state": ["The learned potential PET-MAD, first guess at the structure, which DFT may not use (9 atoms): 12 s on 4 vCPUs (AMD EPYC).", "r²SCAN single point, 5 runs (9 atoms): from 9 s (81 k-points, spin-polarised) to 20 s (320 k-points, spin-polarised, light settings) on 4 vCPUs (Intel Xeon), summing to 78 s.", "r²SCAN relaxation (9 atoms, 320 k-points, 5 steps): 24 s on 4 vCPUs (Intel Xeon).", "r²SCAN relaxation (9 atoms, 648 k-points, 5 steps): 11 s on 16 vCPUs (AMD EPYC).", "r²SCAN single point with band energies (9 atoms, 320 k-points, bands at 150 k-points): 13 s on 16 vCPUs (Intel Xeon).", "r²SCAN single point with density of states (9 atoms, 192 k-points, 1,536-point k-mesh for the density of states): 25 s on 4 vCPUs (Intel Xeon).", "r²SCAN+SOC single point with density of states (9 atoms, 192 k-points, 1,536-point k-mesh for the density of states): 15 s on 16 vCPUs (AMD EPYC).", "Together these used 20 vCPU-minutes."]}}